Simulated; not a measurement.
{"formula": "ZnF2", "space_group": "P4_2/mnm", "property": "the elastic constants, and the bulk, shear and Young's moduli, in a hybrid", "method": {"name": "small strains in a hybrid, starting from the crystal as relaxed in B3LYP", "program": "dft", "run_in": "B3LYP", "as_run": ["The DFT code strained the relaxed crystal in B3LYP. Its stresses are corrected for a coarse k-mesh by runs of r²SCAN."], "in_general": "The crystal is strained slightly along each independent direction, in the hybrid that relaxed it and its own magnetic order. Each cell's atoms are relaxed on a coarse k-mesh, and r²SCAN's change of stress on a fine one corrects for that, except in a magnetic or correlated insulator, or where a strain nearly closes r²SCAN's gap. The moduli are Hill's means at 0 K. The DFT code relaxes the crystal and each strained cell's atoms, and gives the stresses. Our own scripts combine them and fit the constants."}, "notes": ["The DFT code strained the relaxed crystal in B3LYP. Its stresses are corrected for a coarse k-mesh by runs of r²SCAN."], "values": {"bulk_modulus_in_GPa": 104, "shear_modulus_in_GPa": 38, "Young's_modulus_in_GPa": 101}, "structure": {"cell": {"a": 4.772, "c": 3.162}, "sites": [["Zn", "2a", 0, 0, 0], ["F", "4f", 0.3039, 0.3039, 0]], "relaxed_in": "B3LYP", "starting_structure": "a measured one from the Crystallography Open Database"}, "notes_on_the_results": {"notes": ["Elastic constants in GPa (atoms relaxed under strains of about 1%, x along a and y in the plane of a and b): C₁₁ = 122, C₁₂ = 86.9, C₁₃ = 85.3, C₃₃ = 194, C₄₄ = 36.0, C₆₆ = 77.9.", "A polycrystal, by Hill's mean: bulk modulus 104 GPa, shear modulus 37.8 GPa, Young's modulus 101 GPa, Poisson's ratio 0.34.", "Held at the hybrid's lattice and not its own, and with its atoms relaxed, r²SCAN gives a bulk modulus of 95.0 GPa and a shear modulus of 37.2 GPa."]}, "run_times": {"this_calculation": ["r²SCAN relaxation in a fixed cell for the elastic constants, 5 runs (6 atoms, 250 k-points): from 6 s (3 steps) to 12 s (5 steps) on 4 vCPUs (AMD EPYC), summing to 49 s.", "B3LYP relaxation in a fixed cell for the elastic constants, 4 runs (6 atoms, 54 k-points): from 10 s to 44 s (both of those: 3 steps) on 16 vCPUs (AMD EPYC), summing to 85 s.", "r²SCAN single point for the elastic constants, 8 runs (6 atoms): from 1 s (54 k-points) to 3 s (250 k-points) on 4 vCPUs (AMD EPYC), summing to 14 s.", "Together these used 27 vCPU-minutes."]}}